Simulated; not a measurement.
{"formula": "AgInSnS4", "space_group": "Imma", "property": "large polarons", "method": {"name": "r²SCAN, by Fröhlich's model and Feynman's solution of it, from the band masses, the Born charges and the vibrations at Γ", "program": "dft", "known_error": "In our tests on six simple semiconductors and halides, the electrons' coupling lay within 20% of the value that follows from measurements in five (listed by Devreese, arXiv:cond-mat/0004497) and was half of it in CuCl (whose measured phonon we took from memory), and holes, edges of d or f bands and compounds of Pb, Bi or Po weren't tested."}, "notes": ["Spin–orbit coupling is left out. Where an edge is made of the levels of In or Sn, other than s levels, it can change that carrier's mass severalfold, and the other values change with the mass.", "Masses are in electron masses, at the polar phonons' energy from each band edge, and α is the Fröhlich coupling. The model leaves out short-range forces, which can trap a carrier whatever its α.", "Here k is in the reciprocal vectors of the cell that is given.", "The remaining notes are on the crystal's structure and ground state.", "r²SCAN puts Cu's and Ag's filled d levels too high, so such a compound's gap is typically 0.6 to 1.1 eV too narrow, and can close."], "caution": "Some of these results are doubtful; see the notes after them.", "values": {"electron_frohlich_coupling": 0.478, "electron_polaron_binding_meV": 16, "electron_polaron_mass_m_e": 0.18, "hole_frohlich_coupling": null, "hole_polaron_binding_meV": null, "hole_polaron_mass_m_e": null, "mean_longitudinal_polar_phonon_meV": 33}, "structure": {"cell": {"a": 7.65, "b": 7.657, "c": 10.825}, "sites": [["Ag", "4e", 0, 0.25, 0.6177], ["In", "4a", 0, 0, 0], ["Sn", "4c", 0.25, 0.25, 0.25], ["S", "8h", 0, 0.0186, 0.2457], ["S", "8i", 0.2324, 0.25, 0.014]], "relaxed_in": "r²SCAN", "starting_structure": "a calculated one from the Materials Project"}, "ground_state": {"method": "r²SCAN", "program": "dft", "energy_above_hull_meV_per_atom": 0, "magnetic_order": "none"}, "notes_on_the_results": {"notes": ["ε∞ is 7.45 and ε₀ is 12.9, and 1/ε∞ − 1/ε₀, as a mean over directions, is 0.0568. The longitudinal polar modes that screen most lie between 27 and 40 meV.", "Electrons, at Γ: the conductivity mass is 0.17, and α uses ⟨√m⟩² = 0.17. Summed over the polar modes, α is 0.48, and with a mean phonon of 33 meV the length √(ħ/2mω) is 25.9 Å. The polaron is bound by 16.0 meV, and its mass is 0.18.", "Holes, at a point near k = (0, 0.5, 0): the conductivity mass is 0.77, and α uses ⟨√m⟩² = 1.0. Summed over the polar modes, α is 1.14, and with a mean phonon of 33 meV the length √(ħ/2mω) is 10.7 Å. The polaron is bound by 38.4 meV, and its mass is 1.0. With the band's anisotropy, the coupling is taken to add to the polaron's mass as α = 1.55 would in a round band. By direction and band, the masses run from about 0.33 to 2.3 or more, so one mass stands for them only roughly. None of these numbers for the holes counts as a value, since in r²SCAN another valley at a point near k = (0.26, 0.25, 0.52), or a flat stretch of the band, lies within 0.05 eV of their edge, and the model leaves that out.", "With so narrow a calculated gap, ε∞ and a light band's mass can be far off, and the polarons' values with them."]}, "run_times": {"this_property": ["r²SCAN DFPT Γ-point phonons, permittivity and Born charges with their ground state (14 atoms, 4×4×4 k-mesh, 6×6×6 k-mesh for the density and further k-points of its own for the field's response): 12 min on 4 vCPUs (Intel Xeon Platinum 8488C).", "r²SCAN single point with band energies, 2 runs (14 atoms, 4×4×4 k-mesh): 13 s (bands at 56 k-points) and 14 s (bands at 99 k-points) on 16 vCPUs (AMD EPYC).", "r²SCAN single point with band energies, 4 runs (14 atoms, 4×4×4 k-mesh): from 8 s (bands at 1 k-point) to 22 s (bands at 37 k-points) on 4 vCPUs (AMD EPYC), summing to 63 s.", "Together these used 58 vCPU-minutes."]}}